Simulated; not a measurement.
{"formula": "KCaTiCl6", "space_group": "C2/c", "property": "Bader charges", "method": {"name": "r²SCAN+U+rVV10 (U = 1.4 eV on Ti), with Bader's analysis of the density", "program": "our DFT code", "known_error": "In our tests on over 100 crystals, our DFT code's and VASP's mean charges of an element differed by 0.01 e in the median, and by about 0.3 e at most, in perchlorates, where our DFT code's match a calculation with all the electrons."}, "notes": ["A Bader charge is not an oxidation state: in a salt it's usually smaller, and in an alloy it also counts how the atoms share the space.", "Our own script averages the atoms' charges, and gives any maximum of the density on a bond between two like atoms of a non-metal or metalloid to those atoms.", "The remaining notes are on the crystal's structure and ground state.", "The crystal's structure is within 0.1 Å of space group P-31c.", "In our tests on five chlorides and bromides, the gap in r²SCAN with a U was up to 1.5 eV too narrow.", "r²SCAN+U+rVV10 can choose the wrong magnetic order, or give one to a crystal that really has none.", "A U can give moments to a compound with one d electron that really has none, as it does the metal SrVO₃, and VO₂, whose ions really pair.", "With a U, an order of the d orbitals can distort a crystal far more than it really does."], "caution": "The crystal's structure or ground state is in some doubt; see the notes after the results.", "values": {"mean_charges_e": {"K": 0.87, "Ca": 1.6, "Ti": 1.94, "Cl": -0.74}, "mean_basin_volumes_Å3": {"K": 21.5, "Ca": 13.1, "Ti": 9.6, "Cl": 34.4}}, "structure": {"cell": {"a": 6.793, "b": 11.656, "c": 12.925, "beta": 90.34}, "sites": [["K", "4a", 0, 0, 0], ["Ca", "4e", 0, 0.3326, 0.25], ["Ti", "4e", 0, 0.6679, 0.25], ["Cl", "8f", 0.1324, 0.4844, 0.8608], ["Cl", "8f", 0.1623, 0.193, 0.8614], ["Cl", "8f", 0.2064, 0.1754, 0.3604]], "relaxed_in": "r²SCAN+U+rVV10 (U = 1.4 eV on Ti)", "starting_structure": "a calculated one from the Alexandria database"}, "ground_state": {"method": "r²SCAN+U+rVV10", "program": "our DFT code", "energy_above_hull_meV_per_atom": 14, "magnetic_order": "ferromagnetic", "kind_of_order_is_decided_in_this_method": false}, "notes_on_the_results": {"notes": ["The basins leave out 2% of the cell, where the density is under 0.001 electrons per bohr³.", "The remaining notes are on the crystal's structure and ground state.", "The crystal's relaxation began in space group P-31c with 18 atoms in the primitive cell, and didn't keep that symmetry.", "The magnetic order is undecided, since the lowest states are too close to rank with confidence."]}, "run_times": {"this_property": ["Our DFT code, r²SCAN+U+rVV10 single point with Bader charges (18 atoms, 75 k-points, spin-polarised): 52 s on 16 vCPUs (Intel Xeon)."]}}